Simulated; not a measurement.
{"formula": "MoO3", "space_group": "P6_3", "property": "Pockels effect", "method": {"name": "r²SCAN perturbation theory for χ⁽²⁾, the Raman tensors, the Born charges and the vibrations at Γ, in a clamped cell at 0 K and at low optical frequency", "program": "The DFT code, with our own scripts for combining those by Veithen, Gonze and Ghosez's formula", "known_error": "In our tests on ten bulk crystals with gaps over 1.5 eV in r²SCAN, a main entry was typically 16% from the measured one and 0.6 to 1.3 times it, but three or four times off against films of AlN and GaN, and other entries were rougher."}, "notes": ["r is in Voigt's notation, with x along a and z along c. Symmetry gives the entries that aren't listed, and all change sign in the inverted crystal.", "Each largest value is over all polarisations of the light and directions of the field. The field's sense, which isn't given, is the one that makes r positive, and its parts' signs follow that.", "A field E changes the refractive index n by −n³rE/2.", "The remaining notes are on the crystal's structure and ground state.", "The gap in r²SCAN is typically 20 to 30% too narrow, by our tests."], "caution": "The crystal's structure or ground state is in some doubt; see the notes after the results.", "structure": {"cell": {"a": 4.937, "c": 4.629}, "sites": [["Mo", "2b", "1/3", "2/3", 0], ["O", "6c", 0.0007, 0.3733, 0.8224]], "relaxed_in": "r²SCAN", "starting_structure": "a calculated one from the Alexandria database"}, "values": {"largest_r_pm_per_V": 23.0, "largest_n3r_pm_per_V": 288, "largest_n3r_over_the_permittivity_along_the_field_pm_per_V": 21.2, "of_the_largest_r": {"light_polarised": "at θ = 20° from z, at any φ", "field": "at θ = 22° from z and at the light's φ minus 4°", "electrons_part_pm_per_V": 5.65, "ions_part_pm_per_V": 17.3, "clamped_permittivity_along_the_field": 13.7, "vibrations_that_give_most": [{"frequency_cm-1": 292, "part_pm_per_V": 8.35, "kinetic_energy": "89% on O and 11% on Mo"}, {"frequency_cm-1": 801, "part_pm_per_V": 4.03, "kinetic_energy": "95% on O"}, {"frequency_cm-1": 336, "part_pm_per_V": 2.63, "kinetic_energy": "83% on O and 17% on Mo"}]}, "of_the_largest_n3r": {"light_polarised": "at θ = 30° from z, at any φ", "field": "at θ = 30° from z and at the light's φ minus 4°", "refractive_index": 2.328, "r_pm_per_V": 22.8, "electrons_part_pm_per_V": 5.66, "ions_part_pm_per_V": 17.1, "vibrations_that_give_most": [{"frequency_cm-1": 292, "part_pm_per_V": 7.11, "kinetic_energy": "89% on O and 11% on Mo"}, {"frequency_cm-1": 801, "part_pm_per_V": 3.62, "kinetic_energy": "95% on O"}]}, "of_the_largest_n3r_over_the_permittivity": {"light_polarised": "along c", "field": "along c", "refractive_index": 2.304, "r_pm_per_V": 22.8, "electrons_part_pm_per_V": 5.54, "ions_part_pm_per_V": 17.3, "clamped_permittivity_along_the_field": 13.2, "vibrations_that_give_most": [{"frequency_cm-1": 292, "part_pm_per_V": 9.71, "kinetic_energy": "89% on O and 11% on Mo"}, {"frequency_cm-1": 801, "part_pm_per_V": 4.49, "kinetic_energy": "95% on O"}]}, "r_pm_per_V": {"r33": -22.8, "r51": -13.0, "r13": -10.7, "r41": -0.94}, "electrons_parts_pm_per_V": {"r33": -5.54, "r51": -3.27, "r13": -2.99, "r41": 0.0}, "ions_parts_pm_per_V": {"r33": -17.3, "r51": -9.73, "r13": -7.69, "r41": -0.94}, "refractive_indices_for_light_polarised": {"across c": 2.409, "along c": 2.304}}, "measured": ["Measured on MoO3 (Pnma): refractive index 2.3."], "ground_state": {"method": "r²SCAN", "program": "dft", "energy_above_hull_meV_per_atom": 52, "magnetic_order": "none"}, "notes_on_the_results": {"notes": ["The electrons' response keeps r²SCAN's own gap, which is about 2.8 eV on its k-mesh, though a mesh can miss the band edges. The cell is clamped, as above its acoustic resonances, so the part that a piezoelectric strain adds is left out.", "The remaining notes are on the crystal's structure and ground state.", "The crystal lies 52 meV per atom above another structure of this formula, one from the Materials Project in space group P2_1/c.", "Another structure of this formula, a measured one (COD 9014987) in space group Pnma, lies 24 meV per atom below the crystal."]}, "run_times": {"this_property": ["r²SCAN DFPT Raman tensors and χ⁽²⁾ with their ground state (8 atoms, 5×5×5 k-mesh, further k-points of its own for the field's response): 19 s on 16 vCPUs (AMD EPYC).", "r²SCAN DFPT Γ-point phonons, permittivity and Born charges with their ground state (8 atoms, 6×6×6 k-mesh, further k-points of its own for the field's response): 16 s on 16 vCPUs (AMD EPYC).", "Together these used 9.3 vCPU-minutes."]}}